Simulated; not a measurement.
{"formula": "BaCu3V2O8(OH)2", "space_group": "C2/m", "property": "effective masses", "method": {"name": "r²SCAN without spin–orbit coupling or phonons, as the bare bands' conductivity masses, averaged over each edge's carriers at 300 K", "program": "The DFT code and BoltzTraP2 26.3.1", "known_error": "We have no test on magnets or on bands as narrow as its electrons' and holes', whose masses depend strongly on the functional, and whose real carriers often hop as small polarons."}, "notes": ["A carrier's mass is the harmonic mean over directions.", "The distance to the next band is the least at one k-point, among the states within 0.1 eV of the edge.", "The moments are held in their order, which a real crystal may have lost at 300 K. Another order, even of nearly the same energy, can halve or double a heavy mass.", "Values are capped at 50 mₑ. A heavier mass is only rough, and the interpolation's noise can make it far too light.", "The remaining notes are on the crystal's structure and ground state.", "r²SCAN can choose the wrong magnetic order, or give one to a crystal that really has none."], "caution": "Some of these results are doubtful; see the notes after them.", "structure": {"cell": {"a": 10.162, "b": 5.954, "c": 7.878, "beta": 118.54}, "sites": [["Ba", "2a", 0, 0, 0], ["Cu", "2c", 0, 0, 0.5], ["Cu", "4f", 0.25, 0.25, 0.5], ["V", "4i", 0.4212, 0, 0.2308], ["O", "4i", 0.2108, 0, 0.623], ["O", "4i", 0.2845, 0, 0.2949], ["O", "4i", 0.3402, 0, 0.9891], ["O", "8j", 0.0299, 0.255, 0.3184], ["H", "4i", 0.2631, 0, 0.7695]], "relaxed_in": "r²SCAN", "starting_structure": "a calculated one from the Materials Project"}, "values": {"electron_mass_mₑ": 17, "electron_masses_by_direction_mₑ": {"along b": 6.5, "at 11° from the normal to the bc plane": "over 50", "at 11° from c": "over 50"}, "electron_density_of_states_mass_mₑ": 12, "effective_density_of_conduction_states_at_300_K_per_cm3": 1.1e+21, "distance_to_the_next_conduction_band_of_its_spin_eV": 0.09, "hole_mass_mₑ": 6.1, "hole_masses_by_direction_mₑ": {"along a": 3.8, "along b": 4.5, "normal to the ab plane": "over 50"}, "hole_density_of_states_mass_mₑ": 7.3, "effective_density_of_valence_states_at_300_K_per_cm3": 5e+20, "distance_to_the_next_valence_band_of_its_spin_eV": 0.17}, "ground_state": {"method": "r²SCAN", "program": "dft", "energy_above_hull_meV_per_atom": 0, "magnetic_order": "antiferromagnetic"}, "notes_on_the_results": {"notes": ["Electrons: 6.46 mₑ along b, 60 at 11° from the normal to the bc plane and 410 at 11° from c, with a harmonic mean of 17.3. Their density-of-states mass, with all bands and valleys, is 12.5 mₑ. At the edge's own wavevector, the next band of its spin lies 0.15 eV higher. Among the states within 0.1 eV of the edge, that vertical distance falls to about 0.09 eV.", "Holes: 3.76 mₑ along a, 4.46 along b and 1100 normal to the ab plane, with a harmonic mean of 6.11. Their density-of-states mass, with all bands and valleys, is 7.31 mₑ. At the edge's own wavevector, the next band of its spin lies 0.36 eV lower. Among the states within 0.1 eV of the edge, that vertical distance falls to about 0.17 eV.", "The gap of these bands, 1.01 eV, is well under HSE06's, 3.48, but HSE06 can overstate the gaps of such compounds, so either may be the nearer.", "The magnetic cell is twice as large as the crystal's primitive cell. That folds the bands, so the next band can be the same one, brought from another wavevector.", "The remaining notes are on the crystal's structure and ground state.", "In its magnetic order, a distortion shifts atoms by up to 0.07 Å, which is averaged out in the structure that is given.", "Without a U, the gap in r²SCAN of a compound with moments on an open d shell can be several times too narrow."]}, "run_times": {"this_property": ["r²SCAN single point with band energies, 7 runs (36 atoms, 96 k-points, spin-polarised): from 53 s (bands at 1 k-point) to 3.9 min (bands at 259 k-points) on 16 vCPUs (AMD EPYC), summing to 17 min.", "BoltzTraP2, band interpolation and Boltzmann transport (36 atoms, 12 bands, 258 irreducible k-points): 5 s on 4 vCPUs (AMD EPYC).", "Together these used 4.6 vCPU-hours."]}}